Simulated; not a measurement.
{"formula": "K2Zn(H2P2O7)2·2H2O", "space_group": "P-1", "property": "point defect", "of": {"defect": "K vacancy"}, "method": {"name": "HSE06 supercell at one k-point, with the atoms held where r²SCAN left them after a search in PBEsol, and corrected for its size", "program": "VASP 6.6.1, with our DFT code for the band gap and the permittivities, and pydefect 0.10.1 for the correction", "known_error": "This sort of defect wasn't checked systematically, but donors' levels deeper than 0.1 eV were 0.3 eV from measured ones on average, and anion vacancies' 0.5 eV; it binds localised holes less deeply than our study in r²SCAN, by up to 2 eV in the widest gaps."}, "notes": ["Charges from +1 to −1 were calculated, in a supercell of 93 atoms whose images lie 9.6 Å apart. There, at one mean-value k-point, away from Γ, VASP relaxed five defect structures with PBEsol, and then, with r²SCAN, the best at each charge that the defect held. A relaxation stops, often at its first step in the second functional, once it is predicted to gain under 4 meV more in the first or 8 meV in the second, and that gain is counted. One that runs out of steps may have up to 50 meV left. The size correction (after Kumagai and Oba) uses a static permittivity of 5.1 to 6.6 by axis.", "The remaining notes are on the crystal's structure and ground state.", "The gap in r²SCAN is typically 20 to 30% too narrow, by our tests."], "caution": "Some of these results are doubtful; see the notes after them.", "values": {"host_band_gap_eV": 7.13, "stable_charges": [0, -1], "further_charges_may_be_stable": true, "transition_levels": [{"charges": "0/-1", "above_valence_band_eV": 1.03, "below_conduction_band_eV": 6.1}]}, "structure": {"cell": {"a": 6.835, "b": 7.364, "c": 7.549, "alpha": 80.39, "beta": 72.46, "gamma": 82.96}, "sites": [["K", "2i", 0.3898, 0.7611, 0.2008], ["Zn", "1a", 0, 0, 0], ["H", "2i", 0.113, 0.3133, 0.7837], ["H", "2i", 0.1278, 0.1747, 0.642], ["H", "2i", 0.2508, 0.4529, 0.0315], ["H", "2i", 0.4477, 0.2259, 0.4266], ["P", "2i", 0.179, 0.2232, 0.2539], ["P", "2i", 0.2502, 0.6873, 0.7409], ["O", "2i", 0.0487, 0.2084, 0.7657], ["O", "2i", 0.0626, 0.7345, 0.6484], ["O", "2i", 0.2079, 0.1046, 0.1027], ["O", "2i", 0.2432, 0.8242, 0.8697], ["O", "2i", 0.2417, 0.488, 0.8317], ["O", "2i", 0.2661, 0.1433, 0.413], ["O", "2i", 0.2671, 0.4153, 0.1639], ["O", "2i", 0.4343, 0.7099, 0.5591]], "relaxed_in": "r²SCAN", "starting_structure": "a measured one from the Crystallography Open Database"}, "ground_state": {"method": "r²SCAN", "program": "our DFT code", "energy_above_hull_meV_per_atom": 0, "magnetic_order": "none"}, "notes_on_the_results": {"notes": ["VASP then ran HSE06 on two of the defect's structures and on the perfect cell, with the atoms held. Those are the states that were stable in r²SCAN or might become so, and the hybrid hasn't tested any other charge. The valence-band top is the perfect cell's highest level, moved by r²SCAN's step from its k-point to the true top, and the gap of 7.1 eV is HSE06's by our DFT code.", "As the Fermi level rises through the gap, the defect's charge goes from 0 to −1. (0/−1) lies 1.03 eV above the valence-band top and 6.10 eV below the conduction-band bottom. No positive state was found to be stable in the gap (but no starting structure put a second hole into the first one's distortion).", "Counting from the valence-band top, the study from r²SCAN's energies, in the same gap, has (0/−1) at 2.07 eV. That study's energy at a charge of 0 isn't plain r²SCAN's, whose self-interaction tends to spread a carrier. The trapped hole's energy is taken from its orbital, as calculated in the same structure without that carrier.", "At a charge of −1, its 9 nearest O (at first 2.77 to 3.36 Å away) move about 0.05 Å outwards, and its 3 nearest H (at first 2.99 to 3.34 Å away) move about 0.1 Å inwards. At a charge of 0, with one unpaired electron and 66% of the atoms' spin on one O, its 9 nearest O (at first 2.77 to 3.36 Å away) move by up to 0.1 Å outwards and 0.1 Å inwards, and its 3 nearest H (at first 2.99 to 3.34 Å away) move about 0.15 Å inwards.", "With self-interaction taken out, the study in r²SCAN traps a hole 2.07 eV from the valence-band top, at a charge of 0. Methods can differ by half an eV or more on such a carrier, even on one structure.", "HSE06 often makes so wide a gap too narrow, by a few tenths of an eV or, in the widest, by over 2 eV, so levels may lie further from one edge or both than is given, and one just inside the true gap may be missed."]}, "run_times": {"this_property": ["Our DFT code, r²SCAN single point (31 atoms, 36 k-points): 9 s on 16 vCPUs (AMD EPYC).", "Our DFT code, HSE06 single point with band energies (31 atoms, 3×3×3 k-mesh, bands at 1 k-point): 2.9 min on 16 vCPUs (AMD EPYC).", "Our DFT code, r²SCAN single point with band energies (31 atoms, 60 k-points, bands at 4 k-points): 11 s on 16 vCPUs (AMD EPYC).", "Our DFT code, r²SCAN DFPT Γ-point phonons, permittivity and Born charges with their ground state (31 atoms, 36 k-points, further k-points of its own for the field's response): 97 s on 16 vCPUs (AMD EPYC).", "pydefect, finite-size charge corrections, 15 runs: 2 to 4 s each on 4 vCPUs (AMD EPYC), summing to 42 s.", "Its runs, timed or not, include those on the perfect crystal, and the semilocal search for the defect's structures."]}}